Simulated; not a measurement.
{"property": "XPS core-level shifts at a defect", "host": "hafnon, HfSiO₄", "formula": "HfSiO4", "space_group": "I4_1/amd", "defect": "F on a site of O next to a vacancy of O", "symbol": "F_O–v_O(+3)", "charge": 3, "series": ["Core-level shifts of F in hafnon, HfSiO₄", "Core-level shifts of the host's atoms around a guest on a site of O next to a vacancy of O in hafnon, HfSiO₄"], "method": "Every value is calculated by DFT, and not measured, in the plane-wave PAW program VASP 6.6.1. The cell has 180 sites, on a lattice from r²SCAN in our DFT code, with one mean-value k-point, a cutoff of 410 eV and the PAW files F, Hf_sv_GW, O and Si_GW. The start is the lowest state of this charge in an earlier search of many sites, shapes and spins, in r²SCAN and HSE06. Its relaxation is in the meta-GGA r²SCAN, as a closed shell. That state's bonds, charges and core levels are used to choose at most three atoms, within 5.5 Å of the defect. On that structure, r²SCAN, the screened hybrid HSE06 and the GGA PBEsol give each one's binding energy as the difference of two total energies (ΔSCF), without and with a whole core hole. Its electron leaves the cell, the valence electrons relax, and the atoms and the other core electrons are held. The hole has no spin, and there is no spin–orbit coupling. Such an energy holds a constant of the PAW file, so only its shift is given, from a reference in the same supercell. Our own code aligns each cell with the perfect one by its far atoms' core levels, and takes out the potential of a charged defect's images, as Kumagai and Oba's point charges (Phys. Rev. B 89, 195205) in the crystal's calculated static permittivity. Bader charges are from critic2, with the smooth valence density summed in the whole density's basins, so they can differ from all-electron ones. The warm-ups start from neutral atoms' density, which in a charged cell draws a harmless warning from VASP's mixer (BRMIX).", "definitions": "A positive shift is to a higher binding energy. It's that between two peaks of one sample, with one Fermi level, in the limit of few defects. A defect that moves the Fermi level also moves all the peaks together, which isn't counted. A charged defect's own potential is counted, with no screening by free carriers or by a nearby defect of the other sign. The initial-state part is from the Kohn–Sham core level in the ground state, and the screening part is the rest, which is negative where the electrons screen the hole better than at the reference. The final state is the one that an SCF with a closed shell reached, and there are no satellites, widths or intensities. Few atoms lie beside a dilute defect, so a shift doesn't show that its peak could be seen. A small v is a vacancy.", "lab_check": "This method missed its lab check, whose mark was a mean miss of 25%. On 36 shifts of a host's atom with one or two known bonds changed, r²SCAN's mean miss was 0.63 eV, or 56% of the measured shifts' mean size (59% in HSE06 and 52% in PBEsol). Of the 34 that were measured at 0.3 eV or more, it gave 33 the right sign and 1 almost no shift, but it gave the smaller shift of Si–H in silicon the wrong sign. All are lines of O, C, Si, Ge or As, so no metal's line was checked, and none was measured at a lone defect in a bulk crystal. They are of the same bond at a surface, at an interface or in a film, where its strain, screening and charge differ. Our shift was too large in 13 of the 14 where our defect was charged (mostly O–H), and too small in 15 of the 22 where it was neutral. On 6 shifts between two forms of a guest, mostly in heavily doped or implanted samples, r²SCAN's mean miss was 2.55 eV (89%), with every sign right. Most of that miss is from two shifts in SiO₂ between forms of opposite charge, which it made about 2.5 times too large.", "known_error": "In our tests in r²SCAN, a cell about twice as large moved 35 shifts at 16 charged defects by a mean 0.02 eV (1.5% of their mean size) and at most 0.08, and 12 shifts at 6 neutral ones by a mean 0.04 eV (6%) and at most 0.15, at a deep defect in silicon. A cutoff of 600 eV with harder PAW files for the light elements moved 20 shifts by a mean 0.01 eV (0.7%). Like atoms' core levels in the perfect cells differ by up to 0.04 eV, and mostly by under 0.01, so a shift of under 0.1 eV means little. Searching 61 defects again, with three times the random moves, found a lower state at 7 of their 183 stable charges (4%).", "notes": ["In our tests on a few gas molecules, this PAW file for Hf, with its frozen core, made Hf 4f shifts from the HfO₂ molecule's line about 0.3 eV (19%) larger than all-electron ΔSCF's in PySCF."], "lines": [{"line": "F 1s", "atom": "F1", "which": "the defect's own F", "neighbours_in_r²SCAN": "2 Hf at 2.09 to 2.20 Å and 2 O at 2.40 to 2.53 Å", "Bader_charge_in_r²SCAN_e": -0.76, "against": "the line of F_O(+1) in the same crystal", "shift_eV": {"r²SCAN": -2.63, "HSE06": -2.63, "PBEsol": -2.48}, "agreement_between_methods": "The three methods agree on the sign. They span 0.15 eV, or 6% of their mean size.", "parts_in_r²SCAN_eV": {"initial_state": -2.26, "screening": -0.37}, "alignment_and_images_included_in_r²SCAN_eV": 0.47, "reference_sites_in_r²SCAN": [{"neighbours": "1 Si at 1.68 Å and 2 Hf at 2.28 to 2.52 Å", "Bader_charge_e": -0.86}]}, {"line": "Hf 4f", "atom": "Hf8", "which": "the Hf whose bonds the defect changes most, or one of several such, which is on or near a site of its own, 2.2 Å from the nearest part of the defect", "neighbours_in_r²SCAN": "7 O at 2.08 to 2.28 Å and 1 F at 2.20 Å", "Bader_charge_in_r²SCAN_e": 2.78, "against": "the line of Hf in the perfect crystal", "shift_eV": {"r²SCAN": 0.89, "HSE06": 0.91, "PBEsol": 0.89}, "agreement_between_methods": "The three methods agree on the sign. They span 0.02 eV, or 2% of their mean size.", "parts_in_r²SCAN_eV": {"initial_state": 0.82, "screening": 0.07}, "alignment_and_images_included_in_r²SCAN_eV": 0.73, "reference_sites_in_r²SCAN": [{"neighbours": "8 O at 2.12 to 2.26 Å", "Bader_charge_e": 2.74}]}, {"line": "O 1s", "atom": "O5", "which": "the O whose bonds the defect changes most, or one of several such, which is on or near a site of its own, 1.7 Å from the nearest part of the defect", "neighbours_in_r²SCAN": "2 Si at 1.70 to 1.72 Å and 2 Hf at 2.35 to 2.52 Å", "Bader_charge_in_r²SCAN_e": -1.6, "against": "the line of O in the perfect crystal", "shift_eV": {"r²SCAN": 2.97, "HSE06": 3.0, "PBEsol": 2.84}, "agreement_between_methods": "The three methods agree on the sign. They span 0.16 eV, or 5% of their mean size.", "parts_in_r²SCAN_eV": {"initial_state": 2.8, "screening": 0.17}, "alignment_and_images_included_in_r²SCAN_eV": 0.72, "reference_sites_in_r²SCAN": [{"neighbours": "1 Si at 1.62 Å and 2 Hf at 2.12 to 2.26 Å", "Bader_charge_e": -1.48}]}], "structure_in_r²SCAN": {"shape": "One F lies on a 3-fold site of O, with 2 Hf at 2.09 to 2.20 Å and 2 O at 2.40 to 2.53 Å. One Si lies between the sites, with 4 O at 1.59 to 1.70 Å. A 4-fold site of Si is empty, 1.71 Å from the F and 1.76 Å from the Si. A 3-fold site of O is empty, 2.83 Å from the F and 2.95 Å from the Si. The two empty sites are 1.62 Å apart. Those two atoms are 3.04 Å apart.", "largest_force_eV_per_Å": 0.03, "triplet_above_the_closed_shell_at_this_structure_and_k_point_eV": 5.05, "nearest_and_most_shifted_atoms": {"columns": "atom, x, y and z (Å from the defect's middle), Bader charge (e), and initial-state shift (eV; F 1s, Hf 4f, O 1s and Si 2p) from its own site in the perfect crystal, or for one of the defect's own atoms from its reference", "rows": ["F1 -1.251 0.020 -1.150 -0.76 -2.26", "Si2 1.248 -1.236 0.037 +3.17 +2.10", "O3 1.272 -0.148 -1.116 -1.48 +1.35", "O4 0.162 -1.196 1.200 -1.49 +1.53", "O5 1.195 -2.857 -0.462 -1.60 +2.80", "O6 2.867 -1.209 0.549 -1.60 +2.69", "Hf7 -3.316 -0.001 -1.491 +2.76 +0.64", "Hf8 -0.029 0.017 -2.984 +2.78 +0.82", "Hf9 0.006 3.485 1.501 +2.71 +0.98", "O10 -0.014 2.053 3.266 -1.49 +1.06", "O11 -2.083 0.003 -3.404 -1.47 +0.59", "Hf12 -0.009 -0.092 3.137 +2.74 +0.97", "O13 2.002 0.191 2.587 -1.49 +1.07", "O14 -1.989 0.017 2.545 -1.47 +0.86", "O15 -1.176 3.233 -0.343 -1.47 +0.92", "O16 -0.137 -2.049 -2.571 -1.48 +0.91", "Si17 3.239 0.122 1.557 +3.19 +1.39", "Si18 -0.112 -3.252 -1.510 +3.18 +1.36", "Hf19 3.420 -3.419 0.023 +2.71 +1.20"]}, "references": {"F_O(+1)": "One F lies on a 3-fold site of O, with 1 Si at 1.68 Å and 2 Hf at 2.28 to 2.52 Å."}, "primitive_cell_Å": ["3.2906 3.2906 2.9854", "-3.2906 -3.2906 2.9854", "3.2906 -3.2906 -2.9854"], "supercell_matrix": [[3, 1, 1], [-1, 0, 2], [-2, -3, -2]], "nearest_image_Å": 13.7}, "run_times": ["r²SCAN relaxation in VASP, with core levels and a triplet's single point, 2 runs (179 to 180 atoms): 1,594 to 2,757 s each on 16 vCPUs (AMD EPYC).", "r²SCAN relaxation of the perfect cell in VASP, with core levels (180 atoms): 632 s on 16 vCPUs (AMD EPYC).", "r²SCAN single point in VASP, and its Bader charges in critic2, 3 runs (179 to 180 atoms): 324 to 403 s each on 16 vCPUs (AMD EPYC, Intel Xeon).", "r²SCAN single points without a core hole and with each, in VASP, from a semilocal warm-up, 4 runs (179 to 180 atoms): 662 to 1,524 s each on 16 vCPUs (AMD EPYC).", "HSE06 single point without a core hole, in VASP, from a semilocal warm-up, 3 runs (179 to 180 atoms): 2,111 to 2,858 s each on 16 vCPUs (AMD EPYC, Intel Xeon).", "HSE06 single point with a core hole, in VASP, from a semilocal warm-up, 6 runs (179 to 180 atoms): 1,899 to 3,830 s each on 16 vCPUs (AMD EPYC, Intel Xeon).", "PBEsol single points without a core hole and with each, in VASP, from a semilocal warm-up, 4 runs (179 to 180 atoms): 298 to 1,003 s each on 16 vCPUs (AMD EPYC, Intel Xeon).", "PBEsol single point without a core hole, in VASP, from a semilocal warm-up (180 atoms): 259 s on 16 vCPUs (AMD EPYC)."]}